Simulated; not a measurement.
{"formula": "PrSc3(BO3)4", "space_group": "C2/c", "property": "Bader charges", "method": {"name": "r²SCAN, with Bader's analysis of the density", "program": "our DFT code", "known_error": "In our tests on ten compounds of lanthanides with 4f in the core, our DFT code's charge on the lanthanide was 0.03 to 0.08 e higher than VASP's, and no other element's differed by more."}, "notes": ["A Bader charge is not an oxidation state: in a salt it's usually smaller, and in an alloy it also counts how the atoms share the space.", "Our own script averages the atoms' charges, and gives any maximum of the density on a bond between two like atoms of a non-metal or metalloid to those atoms.", "The remaining notes are on the crystal's structure and ground state.", "Pr is calculated as trivalent, with its 4f electrons held in the core, so their moment and levels are left out. Its PAW file is pslibrary's, regenerated with an added f projector that was set by agreement with VASP.", "Pr's filled 4f level can really lie above the anions' bands, and narrow the gap greatly.", "The gap in r²SCAN is usually too narrow, unless a real 4f level lies inside it."], "structure": {"cell": {"a": 7.723, "b": 9.862, "c": 12.039, "beta": 105.2}, "sites": [["Pr", "4e", 0, 0.0347, 0.25], ["Sc", "4e", 0, 0.5745, 0.25], ["Sc", "8f", 0.0479, 0.2503, 0.5251], ["B", "8f", 0.2018, 0.3042, 0.2261], ["B", "8f", 0.2456, 0.0246, 1.0001], ["O", "8f", 0.069, 0.2364, 0.1483], ["O", "8f", 0.0982, 0.0903, 0.9323], ["O", "8f", 0.1117, 0.4051, 0.9317], ["O", "8f", 0.1617, 0.2716, 0.7053], ["O", "8f", 0.2026, 0.4422, 0.2402], ["O", "8f", 0.2468, 0.1151, 0.4949]], "relaxed_in": "r²SCAN", "starting_structure": "a measured one from the Crystallography Open Database"}, "values": {"mean_charges_e": {"Pr": 2.32, "Sc": 2.18, "B": 2.42, "O": -1.55}, "mean_basin_volumes_Å3": {"Pr": 17.4, "Sc": 8.4, "B": 1.5, "O": 14.4}}, "ground_state": {"method": "r²SCAN", "program": "our DFT code", "energy_above_hull_meV_per_atom": 0, "magnetic_order_without_4f_moments": "none"}, "run_times": {"this_property": ["Our DFT code, r²SCAN single point with Bader charges (40 atoms, 96 k-points): 31 s on 16 vCPUs (AMD EPYC)."]}}